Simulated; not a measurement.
{"formula": "Lu2Ge2O7", "space_group": "C2/m", "property": "Seebeck coefficient against doping and temperature", "of": {"carriers": "holes"}, "method": {"name": "Boltzmann equation at a constant relaxation time, on r²SCAN's bands with spin–orbit coupling", "program": "The DFT code and BoltzTraP2 26.3.1", "known_error": "In our only tests with gaps over 1 eV in r²SCAN, on three oxides and TiCoSb, whose gaps reach 2.2 eV, it fell short of all 14 measured coefficients, typically by a third."}, "notes": ["r²SCAN puts lutetium's filled 4f level too high, which may make the holes too heavy. In our tests on 66 wide-gap oxides of Lu, their conductivity mass in r²SCAN was typically 1.5 times that on HSE06's bands, and in 20 it was over twice that.", "BoltzTraP2 interpolated the bands from 188 k-points that symmetry leaves distinct, and misses further points near the edges by about 1 meV.", "Each mass is that of one parabolic band with as many holes and the same conductivity or Seebeck coefficient.", "The values without an axis are for grains of all orientations side by side. In so low a symmetry the axes are the conductivity's principal ones, which are found anew at each doping and temperature.", "While one sign of carrier conducts, the coefficient depends on how the relaxation time changes with energy, and not on its length. The second set of values has scattering in proportion to the density of states, which in doped crystals missed measurements by more, nearly always falling short, and sometimes had the wrong sign.", "Doping only moves the Fermi level in the static crystal's bands, which is crude at 10²¹ per cm³. Phonon drag and polarons are left out, and whether the crystal can be so doped or so heated isn't calculated.", "The remaining notes are on the crystal's structure and ground state.", "The gap in r²SCAN is typically 20 to 30% too narrow, by our tests."], "caution": "Some of these results are doubtful; see the notes after them.", "values": {"net_doping_per_cm3": [1e+18, 1e+19, 1e+20, 1e+21], "seebeck_coefficient_microvolt_per_K": {"300 K": [746, 548, 351, 161], "600 K": [815, 616, 418, 221], "900 K": [857, 658, 460, 263]}, "seebeck_coefficient_with_scattering_by_density_of_states_microvolt_per_K": {"300 K": [690, 492, 294, 104], "600 K": [770, 571, 373, 176], "900 K": [817, 619, 420, 223]}, "seebeck_coefficient_by_axis_microvolt_per_K": {"best conducting": {"300 K": [725, 527, 330, 149], "600 K": [807, 608, 410, 216], "900 K": [849, 651, 453, 255]}, "second": {"300 K": [776, 577, 378, 172], "600 K": [808, 610, 411, 208], "900 K": [841, 643, 444, 246]}, "third": {"300 K": [768, 569, 372, 179], "600 K": [852, 653, 455, 260], "900 K": [900, 702, 503, 307]}}, "conductivity_over_relaxation_time_1e18_per_ohm_m_s": {"300 K": [0.0051, 0.051, 0.5, 4.4], "600 K": [0.0028, 0.028, 0.28, 2.5], "900 K": [0.0018, 0.018, 0.18, 1.7]}, "conductivity_over_relaxation_time_by_axis_1e18_per_ohm_m_s": {"best conducting": {"300 K": [0.0085, 0.084, 0.83, 6.8], "600 K": [0.0042, 0.042, 0.41, 3.8], "900 K": [0.0026, 0.026, 0.26, 2.5]}, "second": {"300 K": [0.0047, 0.047, 0.47, 4.5], "600 K": [0.0029, 0.029, 0.28, 2.6], "900 K": [0.0018, 0.018, 0.18, 1.6]}, "third": {"300 K": [0.002, 0.02, 0.2, 1.9], "600 K": [0.0014, 0.014, 0.14, 1.3], "900 K": [0.0011, 0.011, 0.11, 1.1]}}, "fermi_level_below_the_valence_band_top_eV": {"300 K": [-0.17, -0.11, -0.05, 0.02], "600 K": [-0.4, -0.28, -0.16, -0.04], "900 K": [-0.66, -0.48, -0.3, -0.11]}, "conductivity_mass_in_electron_masses": {"300 K": [5.6, 5.6, 5.6, 6.4], "600 K": [10, 10, 10, 11], "900 K": [15, 15, 16, 16]}, "seebeck_mass_in_electron_masses": {"300 K": [7.1, 7.1, 7.1, 6.8], "600 K": [6.0, 6.0, 6.0, 5.7], "900 K": [5.6, 5.6, 5.5, 5.4]}, "highest_power_factor_over_relaxation_time_1e10_W_per_m_K2_s": {"300 K": 12, "600 K": 12, "900 K": 12}, "doping_at_that_power_factor_per_cm3": {"300 K": 8e+20, "600 K": 1e+21, "900 K": 1e+21}, "seebeck_coefficient_at_that_power_factor_microvolt_per_K": {"300 K": 179, "600 K": 221, "900 K": 263}, "gap_of_these_bands_eV": 4.41}, "structure": {"cell": {"a": 6.862, "b": 8.99, "c": 4.953, "beta": 102.37}, "sites": [["Lu", "4g", 0, 0.3071, 0], ["Ge", "4i", 0.231, 0, 0.4084], ["O", "2c", 0, 0, 0.5], ["O", "4i", 0.4023, 0, 0.7252], ["O", "8j", 0.2398, 0.1606, 0.211]], "relaxed_in": "r²SCAN", "starting_structure": "a calculated one from the Alexandria database"}, "ground_state": {"method": "r²SCAN", "program": "dft", "energy_above_hull_meV_per_atom": 28, "magnetic_order": "none"}, "notes_on_the_results": {"notes": ["The holes are so heavy that they may hop rather than move in bands, which the calculation assumes.", "The bands have a gap of 4.41 eV, against a gap of 4.50 eV without spin–orbit coupling.", "Within 0.3 eV of their top, the valence bands have maxima at Γ (one valley), at the zone-boundary point k = (0.5, 0.5, −0.5) (2 valleys, 0.03 eV lower), at Γ (one valley, 0.15 eV lower), at a point near k = (0.11, 1, −0.33) (2 valleys, 0.18 eV lower) and further off at other points. Here k is in the reciprocal axes of the conventional cell. Valleys with a barrier of under 15 meV between them count as one.", "The highest power factor is sought among the dopings of 10¹⁷ to 10²¹ per cm³ that give the coefficient the carriers' own sign, and leave the Fermi level within 0.5 eV of the gap. At 600 and 900 K it is still rising at one of those limits.", "The remaining notes are on the crystal's structure and ground state.", "The crystal lies 28 meV per atom above another structure of this formula, one built by analogy with a form of Ho₂Ge₂O₇, in space group Fd-3m.", "Another structure of this formula, a measured one (COD 1563634) in space group P4_12_12, lies 9 meV per atom below the crystal."]}, "run_times": {"this_property": ["r²SCAN+SOC single point with band energies, 3 runs (11 atoms, 75 k-points): from 12 s (bands at 46 k-points) to 20 s (bands at 81 k-points) on 16 vCPUs (AMD EPYC), summing to 51 s.", "BoltzTraP2, band interpolation and Boltzmann transport (11 atoms, 15 bands, 188 irreducible k-points): 10 s on 4 vCPUs (AMD EPYC).", "BoltzTraP2, band interpolation and search for valleys (11 atoms, 15 bands, 188 irreducible k-points): 4 s on 4 vCPUs (AMD EPYC).", "Together these used 15 vCPU-minutes."]}}